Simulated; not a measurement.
{"material": "amorphous SiO₂/largely crystalline HfO₂ with an oxide layer of 50% Bi and 50% Sn, at 3.6×10¹⁴ cations/cm²", "family": "thinner and thicker dipole layers between amorphous silica and largely crystalline hafnia", "design": {"dopant": "Bi", "codopant": "Sn", "share": 50, "cations": 4}, "added_cations_1e14_per_cm2": {"Bi": 1.81, "Sn": 1.81}, "method": "Learned potentials made this structure. NEP89 quenched the two films, and PET-MAD relaxed them, and then, with every mass set to 25 u, melted the middle of the stack at 5000 K, held it at 3200 K for 4.5 ps, cooled it to 1400 K in 9 ps and then to 100 K, and relaxed it. r²SCAN at 500 eV (PAW, Γ point, dipole correction) then relaxed it for up to 12 steps, towards 0.12 eV/Å. Atoms tagged 0 stayed where the potentials put them, and those tagged 2 moved as one body. The undoped stacks' and crystalline oxides' values were calculated beforehand in the DFT code, with the same PAW files. A threshold shift is the vacuum step of a blank, which is the same stack with a layer of HfO₂, less this stack's. The blank's layer has as many cations as this one. What HSE06 adds to the blank is taken from a blank with eight. No cell was tested for whether bonds still join the silica to the hafnia.", "check_against_measurements": "At this dose the method failed its check. With La, Al and Y, mean shifts from the blank were 0.165 V off, where predicting no shift gives 0.166, though the three came out in the measured order. From the stack with no layer, which wasn't the check's zero, they were 0.05 V off. The measured values were interpolated or scaled from other doses, and the other elements and quantities are unchecked at this one. No measured shift was compared for Bi. No measured shift was compared for Sn.", "limits": "There is no silicon channel, gate metal or fixed charge, and the layer was put at the interface by hand. The potentials have no explicit long-range electrostatics. PET-MAD's energies favour large dipoles more than r²SCAN's do, so it probably exaggerates differences between layers. The slab's free faces can set its gap. The melt's height is fixed by an assumed volume for each oxide, which the added thickness mostly repeats.", "note": "This is one small glass. Its step scatters from glass to glass by 0.6 to 1.2 V, depending on the layer, so only the mean of many is a prediction. A state's shares are as the DFT code divides it among the atoms, and another division would give other shares.", "zero_of_the_shifts": "The blank only adds HfO₂ to HfO₂, which should shift nothing, yet its vacuum step lies 0.21 ± 0.05 V from that of the stack with no layer, for an unknown cause. So the zero of these shifts is unsure by about that much, and those from the blank were mostly more negative than the measured ones. This layer's mean shift is negative from the blank and positive from the stack with no layer, so the calculation doesn't show which way it moves a threshold.", "threshold_shift_of_all_cells_V": {"mean": -0.192, "standard_error": 0.061, "cells": 123, "mean_from_the_stack_with_no_layer": 0.01}, "r2SCAN": {"vacuum_step_hafnia_less_silica_eV": -1.681, "slab_gap_eV": 3.11, "highest_filled_state_shares": {"O": 0.96, "Si": 0.03, "Hf": 0.01, "Sn": 0.0, "Bi": 0.0}, "lowest_empty_state_shares": {"O": 0.55, "Si": 0.01, "Hf": 0.09, "Sn": 0.32, "Bi": 0.03}, "threshold_shift_V": -0.026, "largest_force_left_eV_per_angstrom": 0.056, "dopants": {"Bi": {"effective_coordination_number": 4.3, "oxygen_bond_angstrom": 2.251, "share_of_its_oxygens_on_Si": 0.0, "share_of_its_oxygens_on_Hf": 0.89}, "Sn": {"effective_coordination_number": 3.97, "oxygen_bond_angstrom": 1.955, "share_of_its_oxygens_on_Si": 0.5, "share_of_its_oxygens_on_Hf": 0.38}}, "Si_O_Si_bridges": 40, "oxygens_on_one_Si": 16, "O_O_bonds": 0}, "structure_from_the_learned_potentials": {"cell_angstrom": [10.5, 10.5, 28.0], "elements": "O O O O O Si Si O Si Si Si Si O O O O O O Si O O O Si O Si Si O Si Si O O O O O O Si O O O O Si O O O O Si Si Si O O O Si Si Si O O O O O O O Si O O O Si O O Si Si O O Hf Hf O Hf Hf O Hf O O O O O Hf O O O O Hf O O Hf Hf Hf Hf Hf O Hf O O Hf Hf O O O O O O O O Hf O O Hf O Hf O O O O O Hf O O Hf O O O O O Hf O O O O Hf O Hf O O O Hf O Sn Bi O O Sn O O Bi O O O", "tags": "11100010101011010011110001001100010111001110101101010011110111000111000021212112221112111112212111112221211122222222222121111112212221112112122211111111111", "positions_angstrom": [[7.432, 0.378, 10.076], [1.215, 7.926, 9.645], [10.107, 6.494, 13.195], [3.056, 2.138, 5.307], [9.836, 2.84, 7.6], [6.588, 8.017, 8.557], [9.126, 6.079, 11.973], [6.633, 6.939, 7.353], [2.762, 8.244, 9.323], [5.746, 5.693, 6.865], [4.875, 3.829, 11.178], [9.728, 3.36, 6.046], [9.75, 9.865, 10.418], [5.298, 10.34, 11.568], [7.892, 8.933, 8.402], [1.455, 10.463, 11.865], [4.562, 0.267, 6.475], [6.863, 2.815, 7.54], [6.285, 6.674, 11.496], [2.281, 0.733, 14.392], [7.004, 2.074, 12.088], [6.442, 7.299, 9.997], [1.737, 2.535, 6.141], [1.404, 1.349, 7.217], [3.181, 6.99, 6.72], [0.515, 6.49, 9.898], [0.522, 5.616, 8.549], [4.098, 9.515, 7.341], [1.951, 9.966, 13.344], [5.226, 2.394, 15.591], [2.936, 9.624, 8.493], [5.341, 8.984, 8.23], [10.031, 4.957, 6.171], [9.88, 1.375, 12.176], [1.696, 6.51, 6.319], [0.181, 0.572, 11.038], [3.61, 8.393, 10.664], [2.811, 4.897, 13.223], [3.284, 7.019, 8.355], [5.412, 4.876, 8.226], [7.47, 9.986, 14.278], [0.551, 1.52, 9.747], [5.837, 5.118, 11.498], [1.871, 3.975, 6.91], [3.489, 4.505, 10.628], [6.883, 3.196, 5.945], [10.459, 2.986, 15.524], [2.274, 4.64, 11.697], [3.531, 8.483, 6.218], [1.655, 3.12, 11.989], [0.426, 2.668, 5.185], [4.443, 8.975, 11.912], [5.512, 3.273, 8.34], [0.095, 1.511, 8.173], [9.545, 6.709, 10.521], [7.684, 6.73, 12.297], [1.279, 5.714, 11.086], [8.991, 4.484, 11.745], [6.562, 4.777, 5.816], [7.596, 10.182, 12.7], [5.972, 9.522, 14.824], [8.626, 10.109, 9.247], [9.449, 0.382, 8.075], [4.343, 6.039, 6.14], [8.344, 2.953, 5.338], [6.787, 0.535, 11.561], [5.483, 2.947, 9.925], [5.372, 7.719, 12.349], [0.892, 5.282, 7.011], [4.426, 1.811, 6.098], [4.299, 2.592, 7.521], [5.72, 2.302, 5.25], [7.395, 1.825, 22.385], [9.043, 5.718, 17.311], [2.142, 0.682, 22.804], [0.719, 8.201, 18.323], [3.894, 1.832, 22.384], [0.318, 6.852, 16.545], [8.855, 0.352, 17.248], [2.139, 5.936, 22.812], [0.392, 3.085, 20.806], [9.142, 8.375, 22.753], [7.498, 4.099, 16.959], [2.519, 7.086, 18.377], [1.721, 0.28, 16.434], [5.647, 0.682, 22.807], [2.074, 4.152, 19.139], [8.468, 6.446, 15.537], [1.669, 1.727, 17.868], [7.484, 3.054, 18.724], [9.242, 1.832, 18.564], [0.39, 5.611, 20.997], [3.89, 7.086, 22.382], [2.777, 2.875, 13.56], [9.143, 9.743, 21.275], [7.525, 8.318, 18.774], [6.672, 7.544, 15.791], [5.72, 3.97, 19.152], [10.073, 7.61, 14.779], [8.371, 8.703, 14.654], [9.14, 5.934, 22.815], [0.392, 1.828, 22.385], [5.644, 9.746, 21.279], [6.838, 1.373, 17.784], [5.642, 5.938, 22.811], [2.05, 9.597, 19.164], [8.965, 9.722, 19.078], [10.328, 1.42, 16.017], [7.395, 0.36, 20.987], [5.642, 3.124, 22.759], [9.143, 3.12, 22.767], [2.141, 9.749, 21.276], [2.139, 8.377, 22.748], [0.391, 8.337, 20.795], [7.393, 7.082, 22.384], [0.391, 0.364, 20.989], [9.142, 4.492, 21.292], [7.402, 3.083, 20.806], [5.638, 8.378, 22.754], [3.388, 9.255, 13.106], [3.893, 8.338, 20.796], [9.417, 7.18, 18.66], [0.395, 3.051, 18.665], [10.3, 3.974, 16.861], [4.492, 2.913, 12.463], [5.747, 0.584, 16.313], [7.126, 6.699, 17.622], [7.397, 8.332, 20.797], [3.891, 5.61, 20.999], [3.986, 0.174, 17.158], [3.896, 0.364, 20.991], [5.642, 4.498, 21.289], [2.144, 3.123, 22.759], [5.758, 5.928, 15.02], [9.115, 4.372, 19.113], [4.78, 7.771, 16.857], [0.39, 7.084, 22.381], [4.04, 4.641, 16.973], [3.81, 8.876, 18.384], [9.141, 0.677, 22.805], [7.33, 9.345, 17.03], [7.394, 5.61, 20.998], [2.139, 4.496, 21.288], [3.894, 3.085, 20.802], [8.729, 2.825, 12.673], [3.785, 3.02, 18.521], [0.898, 9.035, 14.144], [10.497, 9.66, 16.993], [5.759, 4.268, 16.023], [7.769, 0.737, 15.279], [9.269, 3.337, 14.479], [3.034, 6.596, 16.342], [5.671, 9.269, 19.159], [2.287, 8.87, 16.724], [1.469, 3.219, 15.048]]}, "structure_after_r2SCAN": {"cell_angstrom": [10.5, 10.5, 28.0], "elements": "O O O O O Si Si O Si Si Si Si O O O O O O Si O O O Si O Si Si O Si Si O O O O O O Si O O O O Si O O O O Si Si Si O O O Si Si Si O O O O O O O Si O O O Si O O Si Si O O Hf Hf O Hf Hf O Hf O O O O O Hf O O O O Hf O O Hf Hf Hf Hf Hf O Hf O O Hf Hf O O O O O O O O Hf O O Hf O Hf O O O O O Hf O O Hf O O O O O Hf O O O O Hf O Hf O O O Hf O Sn Bi O O Sn O O Bi O O O", "tags": "11100010101011010011110001001100010111001110101101010011110111000111000021212112221112111112212111112221211122222222222121111112212221112112122211111111111", "positions_angstrom": [[7.384, 0.446, 9.948], [1.25, 7.903, 9.702], [10.082, 6.428, 13.101], [3.056, 2.138, 5.307], [9.836, 2.84, 7.6], [6.588, 8.017, 8.557], [9.109, 6.036, 11.869], [6.633, 6.939, 7.353], [2.776, 8.239, 9.323], [5.746, 5.693, 6.865], [4.849, 3.837, 11.15], [9.728, 3.36, 6.046], [9.702, 9.859, 10.395], [5.237, 10.37, 11.484], [7.892, 8.933, 8.402], [1.478, 10.403, 11.71], [4.562, 0.267, 6.475], [6.863, 2.815, 7.54], [6.269, 6.677, 11.477], [2.195, 0.706, 14.236], [6.978, 2.077, 12.004], [6.436, 7.311, 9.993], [1.737, 2.535, 6.141], [1.404, 1.349, 7.217], [3.181, 6.99, 6.72], [0.53, 6.469, 9.905], [0.522, 5.616, 8.549], [4.098, 9.515, 7.341], [1.904, 9.928, 13.206], [4.853, 2.406, 15.236], [2.936, 9.624, 8.493], [5.341, 8.984, 8.23], [10.031, 4.957, 6.171], [9.901, 1.321, 12.161], [1.696, 6.51, 6.319], [0.173, 0.54, 10.985], [3.672, 8.342, 10.632], [2.788, 4.855, 13.236], [3.284, 7.019, 8.355], [5.412, 4.876, 8.226], [7.351, 10.03, 14.054], [0.537, 1.533, 9.738], [5.784, 5.141, 11.46], [1.871, 3.975, 6.91], [3.444, 4.473, 10.624], [6.883, 3.196, 5.945], [10.378, 2.984, 15.318], [2.242, 4.564, 11.716], [3.531, 8.483, 6.218], [1.692, 3.034, 12.026], [0.426, 2.668, 5.185], [4.448, 8.979, 11.882], [5.512, 3.273, 8.34], [0.095, 1.511, 8.173], [9.543, 6.734, 10.462], [7.678, 6.677, 12.254], [1.226, 5.622, 11.09], [8.964, 4.459, 11.523], [6.562, 4.777, 5.816], [7.568, 10.154, 12.481], [5.82, 9.585, 14.508], [8.602, 10.122, 9.217], [9.449, 0.382, 8.075], [4.343, 6.039, 6.14], [8.344, 2.953, 5.338], [6.726, 0.565, 11.423], [5.473, 2.942, 9.918], [5.413, 7.756, 12.358], [0.892, 5.282, 7.011], [4.426, 1.811, 6.098], [4.299, 2.592, 7.521], [5.72, 2.302, 5.25], [7.124, 1.836, 22.063], [8.799, 5.714, 17.017], [1.871, 0.692, 22.482], [0.491, 8.156, 18.042], [3.623, 1.843, 22.062], [0.13, 6.809, 16.306], [8.628, 0.35, 16.957], [1.868, 5.946, 22.49], [0.12, 3.096, 20.484], [8.871, 8.386, 22.432], [7.253, 4.095, 16.622], [2.312, 7.064, 18.074], [1.509, 0.26, 16.238], [5.375, 0.692, 22.486], [1.808, 4.178, 18.817], [8.27, 6.482, 15.256], [1.412, 1.679, 17.707], [7.215, 3.068, 18.405], [8.958, 1.85, 18.241], [0.118, 5.621, 20.675], [3.618, 7.096, 22.06], [2.85, 2.819, 13.606], [8.871, 9.754, 20.953], [7.262, 8.333, 18.454], [6.455, 7.555, 15.467], [5.447, 3.993, 18.828], [9.922, 7.646, 14.593], [8.248, 8.773, 14.494], [8.868, 5.944, 22.493], [0.12, 1.839, 22.063], [5.372, 9.757, 20.957], [6.528, 1.424, 17.46], [5.37, 5.948, 22.489], [1.802, 9.592, 18.831], [8.688, 9.741, 18.776], [10.157, 1.412, 15.766], [7.123, 0.371, 20.665], [5.37, 3.134, 22.437], [8.872, 3.131, 22.445], [1.87, 9.76, 20.954], [1.867, 8.387, 22.426], [0.12, 8.347, 20.473], [7.121, 7.093, 22.062], [0.12, 0.374, 20.667], [8.87, 4.503, 20.97], [7.13, 3.094, 20.484], [5.367, 8.388, 22.432], [3.35, 9.213, 13.048], [3.621, 8.348, 20.474], [9.152, 7.199, 18.346], [0.139, 3.032, 18.394], [10.103, 3.982, 16.616], [4.52, 2.927, 12.445], [5.483, 0.581, 16.01], [6.876, 6.711, 17.301], [7.125, 8.343, 20.476], [3.62, 5.62, 20.677], [3.736, 0.175, 16.872], [3.624, 0.374, 20.67], [5.371, 4.508, 20.967], [1.872, 3.133, 22.437], [5.584, 5.925, 14.692], [8.833, 4.388, 18.806], [4.557, 7.803, 16.509], [0.119, 7.095, 22.059], [3.823, 4.672, 16.636], [3.571, 8.839, 18.082], [8.869, 0.687, 22.483], [7.036, 9.391, 16.746], [7.123, 5.62, 20.676], [1.868, 4.506, 20.966], [3.622, 3.096, 20.48], [8.736, 2.808, 12.471], [3.521, 3.064, 18.191], [0.789, 9.022, 13.938], [10.254, 9.618, 16.716], [5.517, 4.269, 15.68], [7.58, 0.808, 15.034], [9.267, 3.418, 14.234], [2.801, 6.611, 15.994], [5.411, 9.275, 18.85], [2.062, 8.837, 16.431], [1.444, 3.148, 15.026]]}, "run_times": ["melt and quench of 2 cells with the learned potential PET-MAD, 64 runs (155 atoms): 1,879 to 5,284 s each on 4 vCPUs (AMD EPYC, Intel Xeon).", "r²SCAN relaxation, 128 runs (155 atoms): 81 to 1,087 s each on 16 vCPUs (AMD EPYC, Intel Xeon).", "HSE06 single point, 4 runs (155 atoms): 502 to 830 s each on 16 vCPUs (AMD EPYC, Intel Xeon)."]}